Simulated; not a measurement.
{"formula": "SnS", "space_group": "Cmcm", "property": "Seebeck coefficient against doping and temperature", "of": {"carriers": "electrons"}, "method": {"name": "Boltzmann equation at a constant relaxation time, on r²SCAN's bands with spin–orbit coupling and without rVV10", "program": "The DFT code and BoltzTraP2 26.3.1", "known_error": "In our tests on 18 doped crystals with gaps under 1 eV in r²SCAN, it missed 76 measured coefficients by 24 μV/K in the median, and nine in ten by under 100."}, "notes": ["BoltzTraP2 interpolated the bands from 577 k-points that symmetry leaves distinct, and misses further points near the edges by about 1 meV.", "The undoped values hang on the gap, and the coefficient above all on the assumption that electrons and holes have the same relaxation time. At 300 K they hold only for a perfect crystal, since a real one's defects can outnumber so few carriers.", "Each mass is that of one parabolic band with as many electrons and the same conductivity or Seebeck coefficient. Those are of the electrons alone, and count the undoped crystal's own among them.", "The values without an axis are for grains of all orientations side by side.", "While one sign of carrier conducts, the coefficient depends on how the relaxation time changes with energy, and not on its length. The second set of values has scattering in proportion to the density of states, which in doped crystals missed measurements by more, nearly always falling short, and sometimes had the wrong sign.", "Doping only moves the Fermi level in the static crystal's bands, which is crude at 10²¹ per cm³. Phonon drag and polarons are left out, and whether the crystal can be so doped or so heated isn't calculated.", "The remaining notes are on the crystal's structure and ground state.", "A real form can lie above another if it is made at high pressure or temperature. DFT can also misrank two forms, as r²SCAN puts rutile above anatase, and hcp Co above bcc."], "caution": "Some of these results are doubtful; see the notes after them.", "structure": {"cell": {"a": 4.062, "b": 11.565, "c": 4.063}, "sites": [["Sn", "4c", 0, 0.1251, 0.25], ["S", "4c", 0, 0.3476, 0.25]], "relaxed_in": "r²SCAN+rVV10", "starting_structure": "a calculated one from the Materials Project"}, "values": {"net_doping_per_cm3": [1e+18, 1e+19, 1e+20, 1e+21], "seebeck_coefficient_microvolt_per_K": {"300 K": [-365, -178, -51, null], "600 K": [-142, -254, -100, null], "900 K": [21, -200, -152, null]}, "seebeck_coefficient_with_scattering_by_density_of_states_microvolt_per_K": {"300 K": [-317, -139, -32, null], "600 K": [-104, -208, -62, null], "900 K": [-8, -162, -86, null]}, "seebeck_coefficient_by_axis_microvolt_per_K": {"a": {"300 K": [-366, -180, -52, null], "600 K": [63, -249, -111, null], "900 K": [181, -106, -187, null]}, "b": {"300 K": [-365, -178, -50, null], "600 K": [-395, -259, -97, null], "900 K": [-322, -294, -143, null]}, "c": {"300 K": [-363, -178, -51, null], "600 K": [270, -223, -109, null], "900 K": [305, 77, -177, null]}}, "conductivity_over_relaxation_time_1e18_per_ohm_m_s": {"300 K": [0.12, 1.2, 12, null], "600 K": [0.24, 1.2, 12, null], "900 K": [1.1, 1.6, 12, null]}, "conductivity_over_relaxation_time_by_axis_1e18_per_ohm_m_s": {"a": {"300 K": [0.035, 0.35, 3.5, null], "600 K": [0.1, 0.36, 3.5, null], "900 K": [0.56, 0.56, 3.8, null]}, "b": {"300 K": [0.3, 3.0, 28, null], "600 K": [0.41, 2.9, 28, null], "900 K": [1.4, 3.2, 27, null]}, "c": {"300 K": [0.041, 0.41, 4.0, null], "600 K": [0.2, 0.42, 4.0, null], "900 K": [1.3, 0.91, 4.3, null]}}, "undoped_seebeck_coefficient_microvolt_per_K": {"300 K": 190, "600 K": 99, "900 K": 59}, "undoped_seebeck_coefficient_with_scattering_by_density_of_states_microvolt_per_K": {"300 K": 275, "600 K": 96, "900 K": 20}, "undoped_seebeck_coefficient_by_axis_microvolt_per_K": {"a": {"300 K": 453, "600 K": 277, "900 K": 210}, "b": {"300 K": -561, "600 K": -379, "900 K": -317}, "c": {"300 K": 596, "600 K": 388, "900 K": 317}}, "undoped_conductivity_over_relaxation_time_1e18_per_ohm_m_s": {"300 K": 0.0041, "600 K": 0.22, "900 K": 1.1}, "undoped_conductivity_over_relaxation_time_by_axis_1e18_per_ohm_m_s": {"a": {"300 K": 0.0023, "600 K": 0.12, "900 K": 0.6}, "b": {"300 K": 0.004, "600 K": 0.24, "900 K": 1.3}, "c": {"300 K": 0.0059, "600 K": 0.31, "900 K": 1.5}}, "undoped_carriers_of_each_sign_per_cm3": {"300 K": 1.2e+16, "600 K": 7.2e+17, "900 K": 4e+18}, "fermi_level_above_the_conduction_band_bottom_eV": {"300 K": [-0.04, 0.03, 0.21, null], "600 K": [-0.13, -0.01, 0.19, null], "900 K": [-0.14, -0.07, 0.17, null]}, "conductivity_mass_in_electron_masses": {"300 K": [0.23, 0.23, 0.24, null], "600 K": [0.23, 0.23, 0.24, null], "900 K": [0.24, 0.24, 0.24, null]}, "seebeck_mass_in_electron_masses": {"300 K": [0.37, 0.37, 0.37, null], "600 K": [0.37, 0.37, 0.39, null], "900 K": [0.4, 0.4, 0.45, null]}, "highest_power_factor_over_relaxation_time_1e10_W_per_m_K2_s": {"300 K": 9.9, "600 K": 35, "900 K": 73}, "doping_at_that_power_factor_per_cm3": {"300 K": 5e+20, "600 K": 5e+20, "900 K": 6e+20}, "seebeck_coefficient_at_that_power_factor_microvolt_per_K": {"300 K": -43, "600 K": -78, "900 K": -105}, "with_a_coefficient_of_at_least_100_microvolt_per_K": {"highest_power_factor_over_relaxation_time_1e10_W_per_m_K2_s": {"300 K": 4.2, "600 K": 12}, "doping_at_that_power_factor_per_cm3": {"300 K": 2e+19, "600 K": 7e+19}, "seebeck_coefficient_at_that_power_factor_microvolt_per_K": {"300 K": -130, "600 K": -121}}, "gap_of_these_bands_eV": 0.31}, "ground_state": {"method": "r²SCAN+rVV10", "program": "dft", "energy_above_hull_meV_per_atom": 23, "magnetic_order": "none"}, "notes_on_the_results": {"notes": ["The undoped crystal's own electrons and holes change the coefficient by 10 μV/K or more up to 10¹⁸ per cm³ at 600 K and up to 10¹⁹ at 900 K, and the second set's often at heavier doping and lower temperature too. Those values, of which some even have their sign reversed, hang on the gap, and on giving electrons and holes the same relaxation time. r²SCAN usually makes a gap too narrow. HSE06 gives these bands a gap of 0.55 eV.", "The bands have a gap of 0.31 eV, against a gap of 0.33 eV without spin–orbit coupling.", "Within 0.3 eV of their bottom, the conduction bands have minima at the zone-boundary point k = (0, 1, 0) (one valley). Here k is in the reciprocal axes of the conventional cell. Valleys with a barrier of under 15 meV between them count as one.", "A null Seebeck coefficient at one doping is where the Fermi level would lie over 0.5 eV beyond the gap, which wasn't calculated.", "The highest power factor is sought among the dopings of 10¹⁷ to 10²¹ per cm³ that give the coefficient the carriers' own sign, and leave the Fermi level within 0.5 eV of the gap. At 300, 600 and 900 K it is still rising at one of those limits. At 300 and 600 K its coefficient is under 100 μV/K in size, so the carriers' own conduction of heat would leave a poor thermoelectric.", "The remaining notes are on the crystal's structure and ground state.", "The crystal lies 23 meV per atom above another structure of this formula, a measured one (COD 8104281) in space group Pnma.", "In r²SCAN+rVV10, a gap as narrow as this crystal's is often half the real one, or less."]}, "run_times": {"this_property": ["r²SCAN single point, 2 runs (4 atoms): 3 s (120 k-points) and 7 s (400 k-points) on 4 vCPUs (AMD EPYC).", "r²SCAN single point with band energies, 4 runs (4 atoms, 240 k-points): from 5 s (bands at 10 k-points) to 8 s (bands at 239 k-points) on 4 vCPUs (AMD EPYC), summing to 25 s.", "r²SCAN+SOC single point with band energies, 4 runs (4 atoms, 200 k-points): from 6 s (bands at 84 k-points) to 10 s (bands at 225 k-points) on 16 vCPUs, summing to 31 s.", "BoltzTraP2, band interpolation and Boltzmann transport (4 atoms, 4 bands, 577 irreducible k-points): 24 s on 4 vCPUs (AMD EPYC).", "BoltzTraP2, band interpolation and search for valleys (4 atoms, 4 bands, 577 irreducible k-points): 20 s on 4 vCPUs (AMD EPYC).", "Together these used 14 vCPU-minutes."]}}